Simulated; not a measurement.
{"formula": "TlYSnBr6", "space_group": "P-31c", "property": "band gap", "method": {"name": "HSE06, without phonons or spin–orbit coupling, but for the values that name the coupling", "program": "dft", "known_error": "In our tests on ten halides of Tl or Pb, HSE06 without spin–orbit coupling missed the measured gap by 0.3 eV on average, either way."}, "notes": ["HSE06's band edges were sought on its k-mesh, at points where the ground state's bands lie at or near their edges, and where its own levels pointed to a narrower gap. So a place that symmetry doesn't fix is usually taken from those bands, and is only rough.", "The change that spin–orbit coupling makes to the gap is from HSE06 made self-consistent with it.", "In our tests on five halides of Tl or Pb, HSE06's gap with the coupling was 0.4 to 1.0 eV narrower than the measured one.", "Coordinates of k are in the reciprocal axes of the conventional cell."], "structure": {"cell": {"a": 7.487, "c": 13.507}, "sites": [["Tl", "2b", 0, 0, 0], ["Y", "2c", "1/3", "2/3", 0.25], ["Sn", "2d", "2/3", "1/3", 0.25], ["Br", "12i", 0.0169, 0.3767, 0.1295]], "relaxed_in": "r²SCAN+rVV10", "starting_structure": "a calculated one from the Alexandria database"}, "values": {"band_gap_eV": 3.82, "gap_type": "indirect, but nearly direct", "valence_top_at": "Γ", "conduction_bottom_at": "near k = (0.36, 0.27, 0.1)", "least_direct_gap_eV": 3.84, "least_direct_gap_at": "Γ", "band_gap_with_spin_orbit_eV": 3.53, "gap_type_with_spin_orbit": "indirect", "least_direct_gap_with_spin_orbit_eV": 3.61}, "ground_state": {"method": "r²SCAN+rVV10", "program": "dft", "energy_above_hull_meV_per_atom": 38, "band_gap_eV": 3.36, "band_gap_with_spin_orbit_eV": 3.07, "magnetic_order": "none"}, "run_times": {"this_property": ["HSE06 single point with band energies, 2 runs (18 atoms, 12 k-points): 36 s (bands at 3 k-points) and 36 s (bands at 2 k-points) on 16 vCPUs (Intel Xeon).", "HSE06+SOC single point with band energies (18 atoms, 12 k-points, bands at 2 k-points): 3.8 min on 32 vCPUs (Intel Xeon).", "Together these used 2.3 vCPU-hours."]}}